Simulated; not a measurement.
{"formula": "ReP3", "space_group": "Pnma", "property": "infrared spectrum", "method": {"name": "r²SCAN, from the harmonic vibrations at Γ and the Born charges", "program": "dft", "known_error": "In our tests of r²SCAN on 200 measured infrared and Raman lines of 41 crystals, half of the frequencies were within 1.6% and nine in ten within 7%, soft ones worst, but no intensity was compared with a measurement."}, "notes": ["By symmetry, the optical modes are 8Ag + 4B1g + 8B2g + 4B3g, seen in Raman spectra alone; 7B1u + 3B2u + 7B3u, seen in infrared spectra alone; and 4Au, seen in neither.", "Only a few kinds of bond are examined in naming a mode's motion, so it may also stretch others.", "The lines are at their harmonic, transverse frequencies. Stability away from Γ wasn't calculated. Intensities are areas, averaged over directions and for a mole of the formula as it's written. A relative one has the largest as 100, and is null where symmetry forbids the line. Brackets give the direction of the field that is absorbed. Only the main shares of the kinetic energy are given.", "The remaining notes are on the crystal's structure and ground state.", "The ground state's two gaps alone don't show whether spin–orbit coupling has inverted the bands.", "With spin–orbit coupling a gap in r²SCAN is usually too narrow, unless the bands are inverted, so it needn't be nearer the real one than the gap without."], "caution": "Some of these results are doubtful; see the notes after them.", "structure": {"cell": {"a": 15.386, "b": 3.147, "c": 5.13}, "sites": [["Re", "4c", 0.1502, 0.25, 0.1505], ["P", "4c", 0.0129, 0.25, 0.3536], ["P", "4c", 0.2934, 0.25, 0.9789], ["P", "4c", 0.3821, 0.25, 0.323]], "relaxed_in": "r²SCAN", "starting_structure": "a calculated one from the Materials Project"}, "values": {"infrared_active_lines": 17, "strongest_line_cm-1": null}, "ground_state": {"method": "r²SCAN", "program": "dft", "energy_above_hull_meV_per_atom": 13, "magnetic_order": "none"}, "notes_on_the_results": {"notes": ["In r²SCAN the least direct gap is only 0.24 eV, under our limit of 0.3 eV, below which the response to a field may not be converged. So the spectrum's numbers are only as calculated, and none but the number of lines counts as a value.", "The Born charges, as means over directions and each element's atoms, are −7.20 for Re and 2.40 for P. A line's dipole needn't follow from the mean Born charges, since their principal values run from 0.84 to 3.96 for P.", "Spin–orbit coupling more than halves the gap in r²SCAN, so these values, which leave it out, may be far off.", "The remaining notes are on the crystal's structure and ground state.", "In r²SCAN, a gap as narrow as this crystal's is often half the real one, or less."]}, "run_times": {"this_property": ["r²SCAN DFPT Γ-point phonons, permittivity and Born charges with their ground state (16 atoms, 144 k-points, further k-points of its own for the field's response): 1.9 min on 16 vCPUs (AMD EPYC)."]}}